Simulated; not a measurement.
{"formula": "RbNaAgP", "space_group": "P2_1/m", "property": "spin–orbit splittings at the band edges", "method": {"name": "r²SCAN with spin–orbit coupling", "program": "dft", "known_error": "In our tests on 11 semiconductors with no atom heavier than tellurium, r²SCAN's split-off energies were typically 5% under the measured ones (in Carrier and Wei, arXiv:cond-mat/0403409), while its gaps are usually too narrow, and its spin splittings have had only one test against measurement (Sakano et al., arXiv:1205.3005)."}, "notes": ["The bands, and so the gap, were made self-consistent with spin–orbit coupling, with no atom moved.", "The crystal has an inversion, which with time reversal keeps every level twofold, so no band's spins are split.", "Coordinates of k are in the reciprocal axes of the conventional cell.", "The remaining notes are on the crystal's structure and ground state.", "The gap in r²SCAN+rVV10 is typically 20 to 30% too narrow, by our tests."], "structure": {"cell": {"a": 6.208, "b": 5.575, "c": 6.392, "beta": 99.85}, "sites": [["Rb", "2e", 0.1986, 0.25, 0.5405], ["Na", "2e", 0.4673, 0.25, 0.1243], ["Ag", "2a", 0, 0, 0], ["P", "2e", 0.7213, 0.25, 0.7869]], "relaxed_in": "r²SCAN+rVV10", "starting_structure": "a calculated one from the Open Quantum Materials Database"}, "values": {"r²SCAN_gap_without_the_coupling_eV": 1.2, "r²SCAN_gap_with_the_coupling_eV": 1.19, "valence_top_at": "zone-boundary point k = (0.5, 0, 0)", "conduction_bottom_at": "Γ", "valence_spin_splitting_meV": 0, "valence_spin_splitting_coefficient_α_eV_Å": 0, "conduction_spin_splitting_meV": 0, "conduction_spin_splitting_coefficient_α_eV_Å": 0}, "ground_state": {"method": "r²SCAN+rVV10", "program": "dft", "energy_above_hull_meV_per_atom": 31, "magnetic_order": "none"}, "notes_on_the_results": {"notes": ["Without the coupling, neither edge is a threefold level that lies clear of the other bands, so no split-off energy is given."]}, "run_times": {"this_property": ["r²SCAN single point, 2 runs (8 atoms): 12 s (40 k-points) and 19 s (168 k-points) on 4 vCPUs (Intel Xeon).", "r²SCAN single point with band energies, 2 runs (8 atoms, 40 k-points): 11 s (bands at 25 k-points) and 14 s (bands at 112 k-points) on 4 vCPUs (Intel Xeon).", "r²SCAN+SOC single point with band energies (8 atoms, 40 k-points, with a search for the band edges over many further k-points): 9 s on 16 vCPUs (Intel Xeon).", "Together these used 6.1 vCPU-minutes."]}}